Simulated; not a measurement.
{"formula": "C18H28Cl4N4O10S2Zn", "space_group": "P-1", "property": "effective masses", "method": {"name": "r²SCAN+rVV10 without spin–orbit coupling or phonons, as the bare bands' conductivity masses, averaged over each edge's carriers at 300 K", "program": "The DFT code and BoltzTraP2 26.3.1"}, "notes": ["A carrier's mass is the harmonic mean over directions.", "The distance to the next band is the least at one k-point, among the states within 0.1 eV of the edge.", "A density-of-states mass gives the effective density of states at 300 K, and can lie under the conductivity mass where a band isn't parabolic.", "Values are capped at 50 mₑ. A heavier mass is only rough, and the interpolation's noise can make it far too light.", "Coordinates of k are in the reciprocal axes of the conventional cell.", "The remaining notes are on the crystal's structure and ground state.", "The gap in r²SCAN+rVV10 is typically 20 to 30% too narrow, by our tests."], "caution": "Some of these results are doubtful; see the notes after them.", "structure": {"cell": {"a": 7.912, "b": 9.174, "c": 9.801, "alpha": 88.05, "beta": 96.67, "gamma": 108.41}, "sites": [["N", "2i", 0.3102, 0.2811, 0.7056], ["N", "2i", 0.3164, 0.7156, 1.0015], ["H", "2i", 0.1065, 0.7215, 0.1026], ["H", "2i", 0.1219, 0.3961, 0.7188], ["H", "2i", 0.2136, 0.4138, 0.5589], ["H", "2i", 0.1813, 0.517, 0.103], ["H", "2i", 0.3461, 0.5165, 0.7039], ["H", "2i", 0.303, 0.0822, 0.8083], ["H", "2i", 0.2474, 0.4847, 0.943], ["H", "2i", 0.4096, 0.5398, 0.089], ["H", "2i", 0.4353, 0.2835, 0.529], ["H", "2i", 0.4445, 0.2619, 0.0809], ["H", "2i", 0.4949, 0.9073, 0.9177], ["H", "2i", 0.4207, 0.6191, 0.3279], ["H", "2i", 0.499, 0.1759, 0.6687], ["H", "2i", 0.3768, 0.7571, 0.7988], ["Zn", "1a", 0, 0, 0], ["C", "2i", 0.0513, 0.1168, 0.3992], ["C", "2i", 0.0874, 0.8894, 0.5219], ["C", "2i", 0.1404, 0.0073, 0.4255], ["C", "2i", 0.2063, 0.787, 0.0363], ["C", "2i", 0.2426, 0.4094, 0.6704], ["C", "2i", 0.2368, 0.171, 0.7919], ["C", "2i", 0.2872, 0.5553, 0.036], ["C", "2i", 0.4657, 0.2799, 0.6403], ["C", "2i", 0.4432, 0.7836, 0.9033], ["O", "2i", -0.0121, 0.3344, 0.235], ["O", "2i", 0.1039, 0.1646, 0.8518], ["O", "2i", 0.1385, 0.1702, 0.1485], ["O", "2i", 0.2144, 0.9203, 0.9991], ["O", "2i", 0.2967, 0.3578, 0.3249], ["S", "2i", 0.1232, 0.2593, 0.2655], ["Cl", "2i", 0.1939, 0.7515, 0.5321], ["Cl", "2i", 0.3239, 0.0174, 0.3433]], "relaxed_in": "r²SCAN+rVV10", "starting_structure": "a measured one from the Crystallography Open Database"}, "values": {"electron_mass_mₑ": "over 50", "electron_masses_by_direction_mₑ": {"at 26° from [11−1]": "over 50", "at 3° from [1−11]": "over 50", "at 12° from [011]": "over 50"}, "electron_density_of_states_mass_mₑ": 16, "effective_density_of_conduction_states_at_300_K_per_cm3": 1.6e+21, "conduction_bottom_at": "zone-boundary point k = (−0.5, 0.5, 0.5)", "distance_to_the_next_conduction_band_eV": 0.33, "hole_mass_mₑ": 5.1, "hole_masses_by_direction_mₑ": {"along a": 1.8, "at 2° from the normal to the ac plane": 30, "at 2° from the normal to the ab plane": "over 50"}, "hole_density_of_states_mass_mₑ": 6.7, "effective_density_of_valence_states_at_300_K_per_cm3": 4.4e+20, "valence_top_at": "zone-boundary point k = (0.5, −0.5, 0)", "distance_to_the_next_valence_band_eV": 0.03}, "ground_state": {"method": "r²SCAN+rVV10", "program": "dft", "energy_above_hull_meV_per_atom": 275, "magnetic_order": "none"}, "notes_on_the_results": {"notes": ["Electrons, whose edge lies at the zone-boundary point k = (−0.5, 0.5, 0.5): 200 mₑ at 26° from [11−1], 270 at 3° from [1−11] and 550 at 12° from [011], with a harmonic mean of 280. Their density-of-states mass, with all bands and valleys, is 16.2 mₑ. At the edge's own wavevector, the next band lies 0.45 eV higher. Among the states within 0.1 eV of the edge, that vertical distance falls to about 0.33 eV.", "The valence band comes within 0.02 eV of its top at the zone-boundary point k = (−0.5, 0.5, 0.5) too.", "Holes, whose edge lies at the zone-boundary point k = (0.5, −0.5, 0): 1.83 mₑ along a, 30.0 at 2° from the normal to the ac plane and 150 at 2° from the normal to the ab plane, with a harmonic mean of 5.11. Their band comes within 0.02 eV of that edge at the zone-boundary point k = (−0.5, 0.5, 0.5), where the gap counts as direct. Their density-of-states mass, with all bands and valleys, is 6.70 mₑ. At the edge's own wavevector, the next band lies 0.11 eV lower. Among the states within 0.1 eV of the edge, that vertical distance falls to about 0.03 eV.", "The remaining notes are on the crystal's structure and ground state.", "Its volume ends 6% smaller than in the measured structure from which it began. The calculation leaves out thermal and zero-point expansion."], "on_the_method": {"known_error": "We have no test on bands as narrow as its electrons' and holes', whose masses depend strongly on the functional, and whose real carriers often hop as small polarons."}}, "run_times": {"this_property": ["r²SCAN+rVV10 single point with band energies, 4 runs (67 atoms, 18 k-points): from 17 s (bands at 46 k-points) to 75 s (bands at 320 k-points) on 16 vCPUs (AMD EPYC), summing to 3.4 min.", "BoltzTraP2, band interpolation and Boltzmann transport (67 atoms, 10 bands, 265 irreducible k-points): 3 s on 4 vCPUs (Intel Xeon).", "Together these used 55 vCPU-minutes."]}}